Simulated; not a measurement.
{"property": "how strain changes a hop's barrier", "host": "zinc-blende BAs", "formula": "BAs", "defect": "an interstitial C", "symbol": "C_i", "method": "Plane-wave PAW DFT, in a supercell of 256 sites with one k-point away from Γ, Gaussian smearing of 0.01 eV and no symmetry, at 0 K and without vibrations, dispersion or spin–orbit coupling. The starts are the lowest form and the highest saddle of the lowest path for long-range travel that a search with elastic bands had found in r²SCAN, without strain and with an older build. r²SCAN relaxed the atoms to 0.005 eV/Å without strain, and to 0.01 at each strain of the series. The saddle, to twice those forces, came from a minimum-mode search that tested its curvature and order once but not its ends, and was mostly followed by relaxations across that mode and our own Newton steps along it. HSE06 and PBEsol each moved the atoms again, without strain. Each method has its own lattice and elastic constants, and its cutoff's middle is 450 eV in r²SCAN, 390 eV in HSE06 and 390 eV in PBEsol. Each relaxed cell was searched for lower electronic states. A strained one starts from the unstrained structure and magnetic order, so another form may come lower under strain. Dipoles come from the stress less the perfect supercell's, averaged over the defect's own symmetry. Charged formation energies have Kumagai and Oba's correction, with r²SCAN's static permittivity and its slope in the strain. Their dipoles take the band edge's own slope, in place of the program's estimated offset. A barrier is a plain difference of energies.", "known_error": "This kind missed its check against measurements. The main methods missed five measured migration volumes, all small, by 93% of their mean size on average. Only one was in a host with a gap, germanium, where r²SCAN has the right sign but over twice the size. No saddle's anisotropy was checked. A migration volume can depend on the supercell's size, mostly in oxides and Ge. In r²SCAN a larger supercell changed 13 of 77 migration volumes by over 10% and 0.5 Å³, with a median of 19% among those. Ten of them were among the 32 in oxides, and two among the five in Ge.", "definitions": "Strain and stress are positive in tension. The conventional cell's a lies along x and its b in the plane of x and y, and tensors are listed as xx, yy, zz, yz, xz and xy. The elastic dipole is minus the formation energy's slope in the strain, with the atoms' chemical potentials fixed. The relaxation volume is that energy's slope in the pressure, where 1 Å³ is 6.24 meV/GPa. It's the crystal's change of volume at a fixed number of sites. An atom's listed neighbours are only its nearest, and may leave out bonds that are over about a tenth longer. A charged defect's values depend on where its electrons go, and have the Fermi level tied to the valence band's top unless they name the conduction band. Where a strain splits either edge, dipoles and slopes take its mean. The barrier is the saddle's energy over the lowest form's, which needn't lie beside it, and leaves out the defect's formation. The migration dipole is the saddle's less the mean over the lowest form's orientations, and a positive migration volume means that pressure raises the barrier. Under biaxial strain the crystal is a film on the named plane with a free face, and under uniaxial stress a bar along the named direction with free sides, both by linear elasticity. Slopes are for the printed orientation under each equivalent plane or direction. The series takes at each sign the one that lowers the energy most, as if the defect could turn, and does so for the form and the saddle separately, so it gives the easiest copy of this hop, which needn't be enough for long-range travel. The barrier's slopes hold only while a strain splits the lowest form's orientations by less than kT.", "notes": ["This charge needn't be the stable one at a given Fermi level.", "The series changes the barrier by more than the margin at which the search met another saddle on this path. No such rival was strained, so at the larger strains this needn't be the barrier to travel.", "The test that the saddle is of first order didn't settle."], "host_crystal": {"space_group": "F-43m", "a_b_c_Å": {"r²SCAN": [4.785, 4.785, 4.785], "HSE06": [4.771, 4.771, 4.771], "PBEsol": [4.768, 4.768, 4.768]}, "volume_per_atom_Å3": {"r²SCAN": 13.69, "HSE06": 13.58, "PBEsol": 13.55}, "bulk_modulus_GPa": {"r²SCAN": 140, "HSE06": 146, "PBEsol": 140}, "elastic_constants_in_r²SCAN_GPa": {"C11": 289, "C12": 66, "C44": 157}, "band_gap_eV": {"r²SCAN": 1.38, "HSE06": 1.82, "PBEsol": 1.08}, "gap_under_pressure_meV_per_GPa": {"r²SCAN": -7.0, "HSE06": -6.7, "PBEsol": -7.1}}, "lowest_form": {"charge": -2, "net_spin_μB": 0, "structure_in_r²SCAN": {"point_group_within_0.04_Å": "m", "in_words": "One C lies between the sites, with 2 B at 1.51 to 1.52 Å and 1 As at 1.81 Å. One As has 1 C at 1.81 Å and 2 B at 1.99 Å, and lies 0.84 Å from a site of As, which in the perfect crystal has 4 neighbours at a mean 2.07 Å. The host's other largest moves are B by 0.40 Å.", "nearest_atoms_Å": ["As 0.89 -0.14 -0.14", "C -0.89 0.14 0.14", "B -1.26 1.18 1.18", "B -1.37 -0.88 -0.88", "B 1.60 1.44 -1.12", "B 1.60 -1.12 1.44"]}, "Bader_charges_and_volumes_in_r²SCAN": "C -2.05 e and 13.9 Å³; As +0.12 e and 16.3 Å³; the perfect host's As -0.21 e and 18.7 Å³; the perfect host's B +0.21 e and 8.7 Å³", "elastic_dipole_eV": {"r²SCAN": [28.3, 1.2, 1.2, -3.7, 1.0, 1.0], "HSE06": [28.1, 1.1, 1.1, -3.9, 1.2, 1.2], "PBEsol": [26.0, 0.8, 0.8, -3.6, 1.1, 1.1]}, "relaxation_volume_Å3": {"r²SCAN": 11.7, "HSE06": 11.1, "PBEsol": 10.5}, "relaxation_volume_with_the_Fermi_level_at_the_conduction_band_Å3": {"r²SCAN": 13.9, "HSE06": 13.3, "PBEsol": 12.8}}, "saddle": {"charge": -2, "net_spin_μB": 0, "structure_in_r²SCAN": {"point_group_within_0.04_Å": "m", "in_words": "One C lies between the sites, with 1 B at 1.46 Å and 2 As at 1.82 to 1.88 Å. One B has 1 C at 1.46 Å and 2 As at 1.98 Å, and lies 0.56 Å from a site of B, which in the perfect crystal has 4 neighbours at a mean 2.07 Å. The host's other largest moves are As by 0.33 Å.", "nearest_atoms_Å": ["B 0.16 -0.69 0.16", "C -0.16 0.69 -0.16", "As -1.38 1.25 -1.38", "As 1.14 1.10 1.14", "As -1.26 -1.59 1.21", "As 1.21 -1.59 -1.26"]}, "Bader_charges_and_volumes_in_r²SCAN": "C -1.80 e and 13.5 Å³; B +0.95 e and 6.5 Å³", "elastic_dipole_eV": {"r²SCAN": [6.0, 18.0, 6.0, -3.2, 6.8, -3.2], "HSE06": [6.2, 17.9, 6.2, -3.2, 6.8, -3.2], "PBEsol": [6.3, 15.5, 6.3, -3.5, 7.7, -3.5]}, "relaxation_volume_Å3": {"r²SCAN": 11.4, "HSE06": 11.1, "PBEsol": 10.7}, "relaxation_volume_with_the_Fermi_level_at_the_conduction_band_Å3": {"r²SCAN": 13.7, "HSE06": 13.2, "PBEsol": 12.9}}, "hop": {"largest_moves_between_its_ends": "B by (-0.2, -0.5, -0.2) Å", "barrier_eV": {"r²SCAN": 1.47, "HSE06": 1.61, "PBEsol": 1.43}, "migration_dipole_eV": {"r²SCAN": [-4.2, 7.8, -4.2, -3.2, 6.8, -3.2], "HSE06": [-3.9, 7.8, -3.9, -3.2, 6.8, -3.2], "PBEsol": [-2.9, 6.3, -2.9, -3.5, 7.7, -3.5]}, "migration_volume_Å3": {"r²SCAN": -0.2, "HSE06": 0.0, "PBEsol": 0.2}, "slopes_of_the_barrier": {"meV_per_%_of_biaxial_strain": {"(0 0 1), (1 0 0)": {"r²SCAN": -56, "HSE06": -58, "PBEsol": -49}, "(0 1 0)": {"r²SCAN": 119, "HSE06": 115, "PBEsol": 91}}, "meV_per_%_of_strain_under_uniaxial_stress": {"[1 1 0], [0 1 1]": {"r²SCAN": 6, "HSE06": 5, "PBEsol": 11}, "[1 -1 0], [0 1 -1]": {"r²SCAN": -60, "HSE06": -61, "PBEsol": -60}, "[1 0 -1]": {"r²SCAN": 128, "HSE06": 126, "PBEsol": 123}, "[1 0 1]": {"r²SCAN": -11, "HSE06": -13, "PBEsol": -35}}}, "classical_rates_with_an_assumed_prefactor_of_1e13_per_s": {"at_400_°C": {"log10_of_hops_per_s": {"r²SCAN": 2.0, "HSE06": 0.9, "PBEsol": 2.3}, "factor_at_1_GPa_of_pressure": {"r²SCAN": 1.0, "HSE06": 1.0, "PBEsol": 0.98}, "range_of_the_methods_in_decades": 1.4}}}, "agreement_of_the_methods": "Each of the defect's volumes and slopes has 3 methods. Of the 10 that aren't close to zero, they agree on every sign, and their range is a median 9% of the largest size.", "series_in_r²SCAN": {"hydrostatic_pressure": {"volume_change_%": [-1.5, 0.0, 1.5], "pressure_GPa": [2.18, 0.0, -2.04], "lowest_form": {"mean_distance_from_C_to_its_2_nearest_B_Å": [1.518, 1.519, 1.52]}, "saddle": {"mean_distance_from_C_to_its_1_nearest_B_Å": [1.454, 1.456, 1.457]}, "barrier_eV": [1.473, 1.475, 1.478]}, "biaxial_strain_on_(0 0 1)_unless_another_is_named": {"strain_%": [-2.0, -1.0, 0.0, 1.0, 2.0], "stress_GPa": [-7.02, -3.38, 0.0, 3.12, 6.01], "volume_change_per_unit_strain": 1.54, "lowest_form": {"plane": ["(1 0 0)", "(1 0 0)", null, "(0 0 1)", "(0 0 1)"], "mean_distance_from_C_to_its_2_nearest_B_Å": [1.518, 1.519, 1.519, 1.52, 1.522]}, "saddle": {"plane": ["(0 1 0)", "(0 1 0)", null, "(0 0 1)", "(0 0 1)"], "mean_distance_from_C_to_its_1_nearest_B_Å": [1.46, 1.458, 1.456, 1.459, 1.461]}, "barrier_eV": [1.833, 1.634, 1.475, 1.546, 1.605]}, "uniaxial_stress_along_[1 1 0]_unless_another_is_named": {"strain_%": [-1.0, 0.0, 1.0], "stress_GPa": [-3.29, 0.0, 3.1], "volume_change_per_unit_strain": 0.76, "lowest_form": {"direction": ["[0 1 1]", null, "[1 1 0]"], "mean_distance_from_C_to_its_2_nearest_B_Å": [1.518, 1.519, 1.52]}, "saddle": {"direction": ["[1 0 -1]", null, "[1 -1 0]"], "mean_distance_from_C_to_its_1_nearest_B_Å": [1.455, 1.456, 1.458]}, "barrier_eV": [1.518, 1.475, 1.489]}}, "run_times": ["r²SCAN relaxation and search for lower states of the perfect supercell, in the DFT code (256 atoms): 276 s on 16 vCPUs (AMD EPYC).", "r²SCAN relaxation and search for lower states, in the DFT code (257 atoms): 418 s on 16 vCPUs (Intel Xeon 6975P-C).", "r²SCAN relaxations and searches for lower states under strain of the perfect supercell, in the DFT code, 8 runs (256 atoms): 374 to 2,230 s each on 16 vCPUs (AMD EPYC, Intel Xeon).", "r²SCAN relaxations and searches for lower states under strain, in the DFT code (257 atoms): 3,433 s on 16 vCPUs (AMD EPYC 9755).", "r²SCAN saddle search and search for lower states, in the DFT code (257 atoms): 4,117 s on 16 vCPUs (AMD EPYC 9755).", "r²SCAN saddle searches and searches for lower states under strain, in the DFT code (257 atoms): 5,197 s on 16 vCPUs (Intel Xeon 6975P-C).", "HSE06 relaxation and search for lower states of the perfect supercell, in the DFT code (256 atoms): 41 s on one H200.", "HSE06 relaxation and search for lower states, in the DFT code (257 atoms): 59 s on one H100.", "HSE06 saddle search and search for lower states, in the DFT code (257 atoms): 67 s on one H100.", "PBEsol relaxation and search for lower states of the perfect supercell, in the DFT code (256 atoms): 328 s on 16 vCPUs (AMD EPYC 9755).", "PBEsol relaxation and search for lower states, in the DFT code (257 atoms): 255 s on 16 vCPUs (Intel Xeon 6975P-C).", "PBEsol saddle search and search for lower states, in the DFT code (257 atoms): 381 s on 16 vCPUs (AMD EPYC 9755)."]}